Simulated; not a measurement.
{"material": "amorphous SiO₂/largely crystalline HfO₂ with an oxide layer of 50% Ba and 50% In, at 3.6×10¹⁴ cations/cm²", "family": "thinner and thicker dipole layers between amorphous silica and largely crystalline hafnia", "design": {"dopant": "Ba", "codopant": "In", "share": 50, "cations": 4}, "added_cations_1e14_per_cm2": {"Ba": 1.81, "In": 1.81}, "method": "Learned potentials made this structure. NEP89 quenched the two films, and PET-MAD relaxed them, and then, with every mass set to 25 u, melted the middle of the stack at 5000 K, held it at 3200 K for 4.5 ps, cooled it to 1400 K in 9 ps and then to 100 K, and relaxed it. r²SCAN at 500 eV (PAW, Γ point, dipole correction) then relaxed it for up to 12 steps, towards 0.12 eV/Å. Atoms tagged 0 stayed where the potentials put them, and those tagged 2 moved as one body. The undoped stacks' and crystalline oxides' values were calculated beforehand in the DFT code, with the same PAW files. A threshold shift is the vacuum step of a blank, which is the same stack with a layer of HfO₂, less this stack's. The blank's layer has as many cations as this one. What HSE06 adds to the blank is taken from a blank with eight. No cell was tested for whether bonds still join the silica to the hafnia.", "check_against_measurements": "At this dose the method failed its check. With La, Al and Y, mean shifts from the blank were 0.165 V off, where predicting no shift gives 0.166, though the three came out in the measured order. From the stack with no layer, which wasn't the check's zero, they were 0.05 V off. The measured values were interpolated or scaled from other doses, and the other elements and quantities are unchecked at this one. No measured shift was compared for Ba. No measured shift was compared for In.", "limits": "There is no silicon channel, gate metal or fixed charge, and the layer was put at the interface by hand. The potentials have no explicit long-range electrostatics. PET-MAD's energies favour large dipoles more than r²SCAN's do, so it probably exaggerates differences between layers. The slab's free faces can set its gap. The melt's height is fixed by an assumed volume for each oxide, which the added thickness mostly repeats.", "note": "This is one small glass. Its step scatters from glass to glass by 0.6 to 1.2 V, depending on the layer, so only the mean of many is a prediction. A state's shares are as the DFT code divides it among the atoms, and another division would give other shares.", "zero_of_the_shifts": "The blank only adds HfO₂ to HfO₂, which should shift nothing, yet its vacuum step lies 0.21 ± 0.05 V from that of the stack with no layer, for an unknown cause. So the zero of these shifts is unsure by about that much, and those from the blank were mostly more negative than the measured ones.", "threshold_shift_of_all_cells_V": {"mean": -0.468, "standard_error": 0.082, "cells": 128, "mean_from_the_stack_with_no_layer": -0.255}, "r2SCAN": {"vacuum_step_hafnia_less_silica_eV": -1.631, "slab_gap_eV": 3.983, "highest_filled_state_shares": {"O": 0.94, "Si": 0.03, "Hf": 0.02, "Ba": 0.0, "In": 0.0}, "lowest_empty_state_shares": {"O": 0.41, "Si": 0.0, "Hf": 0.58, "Ba": 0.0, "In": 0.01}, "threshold_shift_V": 0.276, "largest_force_left_eV_per_angstrom": 0.153, "dopants": {"Ba": {"effective_coordination_number": 5.22, "oxygen_bond_angstrom": 2.719, "share_of_its_oxygens_on_Si": 0.64, "share_of_its_oxygens_on_Hf": 0.64}, "In": {"effective_coordination_number": 4.76, "oxygen_bond_angstrom": 2.122, "share_of_its_oxygens_on_Si": 0.7, "share_of_its_oxygens_on_Hf": 0.5}}, "Si_O_Si_bridges": 40, "oxygens_on_one_Si": 16, "O_O_bonds": 0}, "structure_from_the_learned_potentials": {"cell_angstrom": [10.5, 10.5, 28.0], "elements": "O O O O O O Si Si O Si Si O Si Si O O O Si O O O O O Si O Si O O O O O O Si O O Si Si Si O Si O O O O Si O O O Si O O Si Si Si O Si O O O Si O Si O O O Si O O O Si O O O Hf O Hf O O Hf O O O O O Hf Hf O O O O O O Hf O Hf O O O O Hf O O O O O O Hf Hf Hf Hf O O Hf O O O Hf Hf O O O Hf O O O Hf Hf Hf O Hf O O O Hf Hf O O Hf O O O O O Hf Ba O Ba O O O O In In", "tags": "010010110101110000001111100001100101110110010101000011100010001111111111211221122212122212112112111122211112121122222122212122222121121112112111111111111", "positions_angstrom": [[6.141, 8.973, 7.432], [1.272, 0.589, 11.878], [9.391, 1.949, 9.192], [10.166, 5.298, 6.386], [1.069, 7.848, 10.024], [6.963, 2.756, 8.544], [8.356, 3.203, 9.311], [1.823, 5.766, 15.82], [1.742, 6.793, 5.614], [4.749, 10.347, 10.454], [8.683, 5.002, 6.992], [8.615, 10.491, 11.243], [8.653, 3.639, 12.431], [3.434, 6.603, 12.026], [5.403, 3.307, 6.586], [3.148, 7.397, 7.791], [1.824, 9.548, 8.115], [3.17, 6.574, 6.386], [3.683, 3.306, 8.564], [4.172, 9.455, 9.181], [6.058, 9.684, 11.138], [7.965, 2.508, 13.309], [9.687, 6.265, 10.858], [4.238, 2.75, 9.97], [4.394, 6.306, 10.76], [0.199, 6.823, 6.136], [8.494, 9.266, 6.708], [4.538, 7.1, 5.658], [6.724, 8.22, 5.137], [4.996, 1.325, 9.818], [2.09, 2.455, 16.945], [7.877, 6.436, 6.77], [0.592, 8.653, 8.702], [2.892, 2.578, 10.852], [10.077, 9.801, 9.185], [9.013, 0.38, 9.7], [0.6, 6.955, 11.307], [7.468, 9.555, 11.996], [7.638, 0.006, 8.946], [8.161, 6.365, 11.432], [4.113, 5.917, 13.35], [3.407, 5.007, 6.638], [8.854, 4.558, 8.565], [10.268, 3.505, 12.704], [5.357, 8.448, 6.075], [8.205, 5.267, 12.687], [4.016, 9.436, 6.417], [2.629, 2.277, 13.433], [8.147, 7.855, 5.926], [7.968, 3.675, 6.306], [6.979, 1.038, 6.599], [7.304, 10.127, 7.42], [4.614, 5.981, 14.904], [5.508, 5.38, 10.085], [1.714, 7.298, 16.298], [4.506, 4.257, 7.553], [0.11, 7.644, 7.538], [5.345, 5.358, 8.467], [7.316, 9.962, 13.54], [3.329, 9.028, 7.865], [9.567, 7.525, 5.158], [6.842, 2.643, 6.934], [8.213, 3.472, 10.879], [0.286, 7.905, 12.588], [1.911, 6.034, 11.685], [1.019, 10.337, 15.366], [5.249, 3.855, 10.617], [3.335, 5.136, 15.648], [6.989, 5.958, 10.408], [2.597, 1.486, 11.997], [7.873, 7.894, 11.974], [3.407, 8.181, 12.246], [10.25, 3.563, 22.862], [3.345, 8.757, 16.57], [10.22, 5.292, 19.177], [10.248, 10.254, 21.336], [4.998, 9.135, 21.049], [6.812, 5.277, 19.228], [5.098, 6.572, 18.83], [4.997, 6.413, 20.85], [4.999, 3.884, 21.04], [6.746, 3.564, 22.859], [10.431, 2.441, 18.755], [8.498, 9.139, 21.043], [4.845, 0.951, 18.633], [6.748, 5.002, 21.33], [10.25, 6.37, 22.801], [10.246, 1.12, 22.813], [5.137, 2.657, 17.549], [1.497, 9.134, 21.044], [1.359, 5.038, 17.254], [3.143, 5.219, 19.23], [1.497, 7.661, 22.433], [3.164, 10.407, 19.205], [3.419, 3.76, 17.749], [8.499, 3.889, 21.047], [8.852, 0.489, 16.914], [1.44, 10.249, 16.998], [10.451, 7.786, 18.713], [8.56, 1.295, 18.76], [5.006, 1.163, 20.852], [8.498, 6.416, 20.847], [3.245, 8.81, 22.863], [6.746, 0.385, 19.125], [3.326, 7.675, 18.309], [10.345, 9.219, 15.37], [6.646, 4.068, 16.823], [1.498, 2.415, 22.438], [8.307, 6.698, 18.662], [4.997, 7.663, 22.436], [9.953, 3.292, 15.691], [4.561, 10.288, 16.912], [10.25, 5.0, 21.33], [3.248, 6.367, 22.805], [1.502, 6.411, 20.847], [10.246, 8.811, 22.86], [3.248, 10.248, 21.335], [9.919, 9.267, 17.392], [6.747, 6.37, 22.804], [6.748, 8.812, 22.862], [8.499, 1.168, 20.852], [1.63, 1.269, 18.617], [1.5, 3.882, 21.043], [8.498, 8.007, 17.069], [3.249, 3.561, 22.86], [3.249, 5.0, 21.33], [8.497, 7.666, 22.432], [5.0, 2.416, 22.434], [3.25, 1.119, 22.805], [9.901, 3.977, 17.586], [1.494, 1.162, 20.855], [6.596, 7.775, 18.752], [4.476, 7.513, 15.519], [6.748, 10.254, 21.337], [0.914, 3.176, 14.215], [10.195, 10.452, 19.14], [5.003, 5.158, 17.457], [8.498, 2.416, 22.439], [3.824, 0.326, 11.809], [8.4, 5.361, 17.046], [6.752, 1.121, 22.812], [3.244, 2.413, 19.196], [6.856, 2.478, 15.673], [1.498, 6.562, 18.749], [5.274, 0.908, 14.439], [0.979, 5.201, 14.604], [8.704, 7.235, 14.642], [8.079, 3.058, 18.015], [6.041, 5.288, 15.143], [2.407, 9.779, 14.707], [0.37, 1.155, 14.705], [8.661, 1.646, 15.085], [1.799, 9.29, 12.639]]}, "structure_after_r2SCAN": {"cell_angstrom": [10.5, 10.5, 28.0], "elements": "O O O O O O Si Si O Si Si O Si Si O O O Si O O O O O Si O Si O O O O O O Si O O Si Si Si O Si O O O O Si O O O Si O O Si Si Si O Si O O O Si O Si O O O Si O O O Si O O O Hf O Hf O O Hf O O O O O Hf Hf O O O O O O Hf O Hf O O O O Hf O O O O O O Hf Hf Hf Hf O O Hf O O O Hf Hf O O O Hf O O O Hf Hf Hf O Hf O O O Hf Hf O O Hf O O O O O Hf Ba O Ba O O O O In In", "tags": "010010110101110000001111100001100101110110010101000011100010001111111111211221122212122212112112111122211112121122222122212122222121121112112111111111111", "positions_angstrom": [[6.141, 8.973, 7.432], [1.078, 0.543, 11.489], [9.391, 1.949, 9.192], [10.166, 5.298, 6.386], [1.039, 7.833, 10.008], [6.963, 2.756, 8.544], [8.348, 3.203, 9.293], [1.084, 5.534, 15.604], [1.742, 6.793, 5.614], [4.657, 10.369, 10.461], [8.683, 5.002, 6.992], [8.556, 10.503, 11.249], [8.395, 3.615, 12.392], [3.175, 6.56, 11.906], [5.403, 3.307, 6.586], [3.148, 7.397, 7.791], [1.824, 9.548, 8.115], [3.17, 6.574, 6.386], [3.683, 3.306, 8.564], [4.172, 9.455, 9.181], [5.955, 9.729, 11.179], [7.388, 2.68, 13.175], [9.496, 6.334, 10.7], [4.177, 2.784, 10.003], [4.167, 6.284, 10.661], [0.199, 6.823, 6.136], [8.494, 9.266, 6.708], [4.538, 7.1, 5.658], [6.724, 8.22, 5.137], [4.928, 1.356, 9.873], [1.41, 2.3, 16.355], [7.877, 6.436, 6.77], [0.592, 8.653, 8.702], [2.82, 2.624, 10.875], [10.077, 9.801, 9.185], [9.015, 0.384, 9.707], [0.418, 6.926, 11.226], [7.379, 9.62, 11.994], [7.638, 0.006, 8.946], [8.044, 6.433, 11.412], [3.781, 5.828, 13.225], [3.407, 5.007, 6.638], [8.854, 4.558, 8.565], [9.914, 3.143, 12.71], [5.357, 8.448, 6.075], [8.113, 5.303, 12.63], [4.016, 9.436, 6.417], [2.231, 1.997, 13.385], [8.147, 7.855, 5.926], [7.968, 3.675, 6.306], [6.979, 1.038, 6.599], [7.304, 10.127, 7.42], [3.975, 5.804, 14.826], [5.385, 5.414, 10.089], [1.011, 7.048, 16.136], [4.506, 4.257, 7.553], [0.11, 7.644, 7.538], [5.345, 5.358, 8.467], [7.163, 10.104, 13.53], [3.329, 9.028, 7.865], [9.567, 7.525, 5.158], [6.842, 2.643, 6.934], [8.083, 3.537, 10.811], [0.09, 7.879, 12.474], [1.675, 5.945, 11.584], [0.274, 9.937, 15.114], [5.169, 3.895, 10.65], [2.618, 4.957, 15.36], [6.806, 6.076, 10.459], [2.35, 1.446, 11.853], [7.728, 7.954, 12.018], [3.183, 8.133, 12.184], [9.433, 3.288, 22.617], [2.579, 8.542, 16.449], [9.438, 5.016, 18.95], [9.431, 9.978, 21.091], [4.181, 8.86, 20.804], [6.005, 4.974, 18.956], [4.282, 6.307, 18.597], [4.18, 6.138, 20.605], [4.182, 3.609, 20.795], [5.929, 3.289, 22.614], [9.706, 2.167, 18.451], [7.681, 8.864, 20.798], [4.057, 0.709, 18.412], [5.931, 4.727, 21.085], [9.434, 6.094, 22.556], [9.429, 0.845, 22.568], [4.36, 2.387, 17.318], [0.68, 8.859, 20.8], [0.641, 4.777, 17.048], [2.347, 4.937, 18.996], [0.68, 7.386, 22.188], [2.364, 10.128, 18.963], [2.618, 3.521, 17.444], [7.682, 3.614, 20.802], [8.061, 0.221, 16.681], [0.666, 9.985, 16.771], [9.645, 7.5, 18.446], [7.776, 1.027, 18.495], [4.189, 0.888, 20.607], [7.681, 6.141, 20.602], [2.428, 8.534, 22.619], [5.949, 0.151, 18.884], [2.535, 7.44, 18.179], [9.595, 8.835, 15.192], [5.904, 3.8, 16.688], [0.681, 2.14, 22.193], [7.519, 6.432, 18.459], [4.18, 7.388, 22.191], [9.254, 2.858, 15.543], [3.822, 10.059, 16.731], [9.433, 4.725, 21.085], [2.432, 6.092, 22.56], [0.686, 6.136, 20.602], [9.429, 8.536, 22.615], [2.431, 9.973, 21.09], [9.099, 9.001, 17.148], [5.93, 6.095, 22.559], [5.931, 8.537, 22.617], [7.682, 0.893, 20.607], [0.798, 0.934, 18.391], [0.683, 3.606, 20.798], [7.6, 7.82, 16.944], [2.432, 3.286, 22.616], [2.432, 4.724, 21.086], [7.68, 7.391, 22.187], [4.183, 2.141, 22.189], [2.434, 0.844, 22.56], [9.132, 3.725, 17.326], [0.677, 0.886, 20.61], [5.791, 7.485, 18.632], [3.829, 7.303, 15.506], [5.931, 9.979, 21.092], [0.461, 2.759, 14.336], [9.418, 10.186, 18.912], [4.185, 4.881, 17.223], [7.682, 2.14, 22.194], [3.613, 0.287, 11.739], [7.661, 5.128, 16.821], [5.936, 0.846, 22.568], [2.355, 2.134, 18.832], [6.187, 2.278, 15.49], [0.715, 6.3, 18.518], [4.503, 0.772, 14.448], [0.223, 4.856, 14.488], [7.468, 6.952, 14.626], [7.342, 2.832, 17.865], [5.42, 5.14, 15.086], [1.742, 9.455, 14.574], [-0.281, 0.76, 14.401], [7.936, 1.352, 14.68], [1.548, 9.28, 12.385]]}, "run_times": ["melt and quench of 2 cells with the learned potential PET-MAD, 64 runs (153 atoms): 2,117 to 4,718 s each on 4 vCPUs (AMD EPYC, Intel Xeon).", "r²SCAN relaxation, 128 runs (153 atoms): 93 to 873 s each on 16 vCPUs (AMD EPYC, Intel Xeon).", "HSE06 single point, 4 runs (153 atoms): 339 to 853 s each on 16 vCPUs (AMD EPYC, Intel Xeon)."]}